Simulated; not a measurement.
{"fragment": "H2", "formula": "H2", "covered_by": "H*, 24 in the cell, or 17.7 a nm²", "face": "Mo₃Si(110)", "about": "Part of a network of reactions for the thermal atomic layer deposition of Mo3Si on itself. The slab was cut from the crystal at rev-vdW-DF2's lattice (a = 4.891 Å), and is 6.7 Å thick, with its lowest 44% of atoms held and Si outermost. In rev-vdW-DF2 it had the lowest surface energy of 15 endings of 5 low-index faces that aren't polar, each in its smallest cell, at chemical potentials midway between those of the film's equilibria with its two neighbouring solids. In rev-vdW-DF2's tests of this slab with Cl, CO and an adatom, a finer k-mesh than the energies' moved an energy of adsorption by up to 0.008 eV (0.5%), a wider cell (where the site was the same) by 0.005 eV (0.3%), and more held layers by 0.05 eV (3.1%), where the percentages are of those energies' mean size.", "method": "Plane-wave PAW DFT in our DFT code. rev-vdW-DF2 made the structures and vibrations, from starts that learned potentials proposed, and r²SCAN+rVV10, optB88-vdW and RPBE are single points on those structures. optB88-vdW is close kin to rev-vdW-DF2, so their agreement shows little. RPBE has no dispersion, so it binds large fragments too weakly, to the slab and to each other. A star marks what is adsorbed. Energies are electronic, with no zero-point energy unless they say so. PET-MAD ran with D3 dispersion. The slab is Mo48Si24, with its lowest 32 atoms held, in a cell of 1.35 nm² by 22.5 Å, with a dipole correction. Its k-mesh is 2×2 shifted for structures and 3×3 shifted for energies, which are extrapolated from a Gaussian smearing of 0.2 eV. Each energy had a search for lower electronic states. rev-vdW-DF2's also tested for a magnet, and the other methods have spin only where it found one. In a bond or a structure the slab's atoms are marked (s) and the layer's (l), and z is from the slab's highest atom under the layer alone. Atoms count as bonded within 1.22 times the sum of their covalent radii plus 0.1 Å, and hollows of different stacking aren't told apart. Wavenumbers are with the slab held still, so by the reduced mass the stretch of a bond to one of its atoms is too low, by up to about half where that atom is much the lighter. The layer is held still too, so the stretch of a heavy atom's bond to one of its light atoms can be several times too low. The layer's copies are spectators, and whatever the equation names is added to them. Every structure has that same count, which stay whole on the slab but are arranged anew, and its energy is taken against the layer alone, as its own search arranged it, which needn't be the lowest way. What is added can squeeze the spectators into the rest of a small cell, which can cost more than on a wide face at this coverage. Only a metal atom that is added, bare or in a complex, may bond to spectators, and not if one of its ligands is their like. Any other bond to one counts as another species, and so as another step. Whether such a layer would form, or last at a process's temperature, isn't tested here.", "the_layer_alone_in_rev-vdW-DF2": {"copies_by_their_bonds": {"H to 3 Mo": 8, "H to 1 Mo": 8, "H to 1 Si": 8}}, "known_errors": ["Against 9 binding energies of H, O and small molecules on Ru, Rh and Ir, derived from measurements, the mean absolute error was 0.33 eV (29% of the mean size) in rev-vdW-DF2, 0.49 (43%) in r²SCAN+rVV10, 0.33 (29%) in optB88-vdW and 0.29 (25%) in RPBE. In rev-vdW-DF2, all of them were too strong. RPBE's error is mostly that of NH₃ and two alkanes, which it binds too weakly or not at all. In rev-vdW-DF2, 7 differences between them of over 0.2 eV (0.61 on average) were 25% off, and 100% had the right sign. So rev-vdW-DF2 missed our pass mark (0.2 eV and 25%, with differences under 50% off and 85% right in sign). Trends between faces are barely tested. No measured case had a halogen, a precursor or a large ligand, or was on Mo or a compound.", "That check is of clean faces. Among spectators only two values were checked, water's binding among O on Ru and CO's barrier to burning among O on Rh (with 0.44 of a layer, against the measured 0.5), and the mean absolute error was 0.18 eV (20% of the mean size) in rev-vdW-DF2, 0.33 (37%) in r²SCAN+rVV10, 0.18 (21%) in optB88-vdW and 0.27 (30%) in RPBE. These are too few for a pass.", "A lower arrangement may exist. A fragment that is no step's reactant has seldom had such a start.", "Of 161 random states and tops on covered faces, a search twice as long from another seed found one lower by over 0.1 eV for 29 (18%), by 1.12 eV at most, and only a higher one for 25. It found one for 1 of the 2 that had none.", "In 14 random cases with no spin in the narrower cells, VASP's r²SCAN+rVV10 gave the saddles' heights over their two ends within 0.008 eV of this program's on average (1.0% of their mean size), and 0.04 eV at worst."], "search": "The learned potential PET-MAD relaxed 56 starts, and then 32 changes to the lowest. The starts brought the free molecule down onto the layer or into a hole in it, or took its poses from the clean face, so a lower form may lie behind a barrier. Some were set aside, as it left the surface (1 start). Another learned potential relaxed the lowest again. DFT relaxed 6 of the proposed structures.", "reaction": "H2(g) → H2*", "its_energy_eV": {"covered": {"rev-vdW-DF2": -0.22, "r²SCAN+rVV10": -0.37, "optB88-vdW": -0.1, "RPBE": -0.02, "range": "0.35 eV, 197% of their mean size (0.27 eV without RPBE)", "signs": "too near zero to tell"}, "clean": {"rev-vdW-DF2": -0.38, "r²SCAN+rVV10": -0.45, "optB88-vdW": -0.32, "RPBE": -0.16}}, "rise_from_the_clean_face_eV": {"rev-vdW-DF2": 0.16, "r²SCAN+rVV10": 0.08, "optB88-vdW": 0.22, "RPBE": 0.14, "range": "0.14 eV, 93% of their mean size (0.14 eV without RPBE)", "signs": "agree"}, "entrance": "PET-MAD pressed the molecule through the layer onto the slab and lifted it off in several ways, and DFT relaxed only the highest point of the lowest one or two, with the height of its centre held and springs that keep its bonds from stretching far, which can raise it. A point whose layer then moved by over 0.8 Å is passed over, so the easiest way in may be lower. It lay 2.5 Å from the slab, and at 0.06 eV against the free molecule in rev-vdW-DF2. So no clear barrier over the gas was seen, but the potential may hide one further in. The layer moved by up to 0.7 Å in that relaxation, so a point further in may lie higher.", "in_rev-vdW-DF2": {"bonded": "H to 1 Mo (×2)", "bonded_on_the_clean_face": "H to 1 Mo (×2)", "bonds_to_the_slab_Å": {"H1–Mo(s)": [1.88], "H2–Mo(s)": [1.88]}, "own_bonds_Å": {"H1–H2": 0.85}, "bader_charge_e": -0.06, "bader_charges_e": {"H1": -0.03, "H2": -0.03}, "work_function_eV": {"the_layer_alone": 5.19, "with_it": 5.07}, "wavenumbers_cm-1": "268 453 498 897 1533 2862", "to_the_nearest_spectators_Å": ["H1–H(l) 2.30", "H1–H(l) 2.35", "H2–H(l) 2.38"], "structure_Å": "H1 0.00 0.00 1.02; H2 0.66 -0.54 1.03; Mo(s) 0.30 -0.33 -0.80; H(l) -1.06 2.03 1.28; H(l) 1.38 1.23 -0.44; H(l) 3.01 -0.82 1.27"}, "doubts": ["Some of these results are doubtful; see the notes after them."], "notes_on_the_results": {"doubts": ["In rev-vdW-DF2 2 of 6 starts of H2* didn't stay as they were. The lowest of those bonded to a spectator, or changed or pushed off one, 0.30 eV below the given state, which may be short-lived."]}, "run_times": ["a search for a fragment's layers with the learned potential PET-MAD (104 atoms): 1,509 s on 16 vCPUs (AMD EPYC).", "anneals by molecular dynamics, and relaxations with a learned potential, and not DFT (96 atoms): 60 s on one shared H100.", "relaxations with a learned potential, and not DFT, 2 runs (96 to 98 atoms): 1 to 2 s each on one shared H100.", "rev-vdW-DF2 relaxation of a slab in our DFT code, 11 runs (96 to 98 atoms): 53 to 249 s each on 16 vCPUs (AMD EPYC, Intel Xeon).", "rev-vdW-DF2 single point on a slab in our DFT code, with a search for lower electronic states, 4 runs (96 to 98 atoms): 33 to 533 s each on 16 vCPUs (AMD EPYC, Intel Xeon).", "a search for a fragment's poses with the learned potential PET-MAD (74 atoms): 199 s on 16 vCPUs (AMD EPYC).", "a search for a fragment's poses among spectators with the learned potential PET-MAD (98 atoms): 487 s on 16 vCPUs (AMD EPYC).", "r²SCAN+rVV10 single point on a slab in our DFT code, with a search for lower electronic states, 3 runs (96 to 98 atoms): 149 to 203 s each on 16 vCPUs (AMD EPYC, Intel Xeon).", "optB88-vdW single point on a slab in our DFT code, with a search for lower electronic states, 3 runs (96 to 98 atoms): 63 to 148 s each on 16 vCPUs (AMD EPYC, Intel Xeon).", "RPBE single point on a slab in our DFT code, with a search for lower electronic states, 3 runs (96 to 98 atoms): 44 to 131 s each on 16 vCPUs (AMD EPYC, Intel Xeon).", "rev-vdW-DF2 force constants of an adsorbate by finite differences in our DFT code (98 atoms): 216 s on 16 vCPUs (Intel Xeon).", "rev-vdW-DF2 relaxation with a molecule's height held in our DFT code, with the learned potential PET-MAD choosing the steps, 2 runs (98 atoms): 66 to 110 s each on 16 vCPUs (AMD EPYC)."]}